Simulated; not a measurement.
{"formula": "C6H16Cl6HfN2S2", "space_group": "P2_1/c", "property": "spin–orbit splittings at the band edges", "method": {"name": "r²SCAN with spin–orbit coupling", "program": "dft", "known_error": "In our tests on 11 semiconductors with no atom heavier than tellurium, r²SCAN's split-off energies were typically 5% under the measured ones (in Carrier and Wei, arXiv:cond-mat/0403409), while its gaps are usually too narrow, and its spin splittings have had only one test against measurement (Sakano et al., arXiv:1205.3005)."}, "notes": ["The bands, and so the gap, were made self-consistent with spin–orbit coupling, with no atom moved.", "The crystal has an inversion, which with time reversal keeps every level twofold, so no band's spins are split.", "The remaining notes are on the crystal's structure and ground state.", "In a crystal of molecules, the gap in r²SCAN+rVV10 was typically 35 to 45% narrower than by G₀W₀ in our tests."], "values": {"r²SCAN_gap_without_the_coupling_eV": 4.08, "r²SCAN_gap_with_the_coupling_eV": 4.08, "valence_top_at": "Γ", "conduction_bottom_at": "Γ", "valence_spin_splitting_meV": 0, "valence_spin_splitting_coefficient_α_eV_Å": 0, "conduction_spin_splitting_meV": 0, "conduction_spin_splitting_coefficient_α_eV_Å": 0}, "structure": {"cell": {"a": 7.713, "b": 15.336, "c": 7.737, "beta": 109.73}, "sites": [["N", "4e", 0.3525, 0.1477, 0.6728], ["H", "4e", 0.0986, 0.2083, 0.6136], ["H", "4e", 0.194, 0.2123, 0.4358], ["H", "4e", 0.1577, 0.0482, 0.59], ["H", "4e", 0.2851, 0.219, 0.1313], ["H", "4e", 0.3065, 0.0584, 0.4591], ["H", "4e", 0.2652, 0.7228, 0.4722], ["H", "4e", 0.3909, 0.0122, 0.685], ["H", "4e", 0.4162, 0.6026, 0.6307], ["Hf", "2a", 0, 0, 0], ["C", "4e", 0.226, 0.2174, 0.5838], ["C", "4e", 0.2992, 0.0603, 0.5976], ["C", "4e", 0.503, 0.1598, 0.8094], ["S", "4e", 0.4143, 0.7407, 0.1], ["Cl", "4e", 0.08, 0.6102, 0.3078], ["Cl", "4e", 0.1093, 0.6002, 0.7627], ["Cl", "4e", 0.313, 0.0588, 0.08]], "relaxed_in": "r²SCAN+rVV10", "starting_structure": "a measured one from the Crystallography Open Database"}, "ground_state": {"method": "r²SCAN+rVV10", "program": "dft", "energy_above_hull_meV_per_atom": 133, "magnetic_order": "none"}, "notes_on_the_results": {"notes": ["Without the coupling, neither edge is a threefold level that lies clear of the other bands, so no split-off energy is given.", "The remaining notes are on the crystal's structure and ground state.", "Its volume ends 8% smaller than in the measured structure from which it began. The calculation leaves out thermal and zero-point expansion."]}, "run_times": {"this_property": ["r²SCAN single point, 2 runs (66 atoms): 13 s (12 k-points) and 26 s (48 k-points) on 16 vCPUs.", "r²SCAN single point with band energies, 2 runs (66 atoms, 12 k-points): 7 s (bands at 5 k-points) and 34 s (bands at 46 k-points) on 16 vCPUs (AMD EPYC).", "r²SCAN+SOC single point with band energies (66 atoms, 12 k-points, with a search for the band edges over many further k-points): 24 s on 16 vCPUs (AMD EPYC).", "Together these used 28 vCPU-minutes."]}}